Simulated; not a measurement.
{"material": "NbIr on GaN(0001)", "family": "contacts to nitride semiconductors", "design": {"semiconductor": "GaN", "face": "(0001)", "contact": "NbIr"}, "name": "NbIr on GaN(0001)", "semiconductor": "GaN", "semiconductor_face": "(0001)", "contact": "NbIr", "contact_structure": "relaxed from COD 2310164", "contact_space_group": "P4/mmm", "spin": "none, so any magnetic order is left out", "terminating_element": null, "segregated_element": null, "method": "Periodic cells of alternating semiconductor and contact, each with two interfaces and its own orientation of the contact, which takes the strain. The learned potential PET-MAD chose each cell's endings and arrangement. Our DFT code then relaxed all but the semiconductor's middle in r²SCAN (PAW, 480 eV). A barrier joins r²SCAN's Fermi level to the bulk's HSE06 band edges through the electrostatic potential in that middle, with spin–orbit coupling in the valence edge. It is the named face's, and the interface energy is the mean of that face's and the opposite one's. The interface energy is against the bulk semiconductor and the strained contact, whose strain energy is the learned potential's, at the chemical potentials given, which are in the middle of any range that is left free, and against the pure element for any added atoms. That with no reservoir has each cell at the potentials that favour it least, of those that the two crystals allow. A relaxation has settled once its forces are under 0.12 eV/Å and the next step promises under 0.03 eV, or once they are under 0.35 eV/Å and two steps have gained under 0.03 eV.", "check_against_measurements": {"summary": "This method failed its comparison with measurements on such contacts. Against published electron barriers of 13 contacts on GaN and AlN, it was 1.16 eV off (root mean square), though studies of n-type and p-type layers differ by more than that among themselves. Within one study, the difference between two contacts was 1.00 eV off, which is worse than the 0.42 eV of predicting none. AlGaN₂, BN, most compounds and interface energies are unchecked. That comparison came before the search was made to favour stoichiometric faces, and a rerun of most of its cases was still worse than predicting none. The calculated gaps of GaN and AlN are 3.15 and 5.61 eV, against a measured 3.43 (Liu et al., MRS Proceedings) and 6.02 (Physical Review B 82, 075208, 2010). So these values are this method's, and aren't known to be a real contact's.", "properties": {}}, "notes": ["on this polar face the barrier is rough, as the potential's slope in the semiconductor's middle is followed in a straight line to the face", "every interface is clean and at 0 K; the search lets the outer 3 to 4 Å of each crystal mix, which for a reactive metal can take up most or all of the contact, as that may be only 11 Å thick", "the search is short and can miss the lowest arrangement, and the barriers have no image lowering or band bending", "the k-mesh is shifted to leave out the zone's centre, so states at a band's very edge aren't sampled; a negative barrier means that the Fermi level lies in the band, and its size is rough", "VASP supplied the band edges' small steps from the k-mesh to the true extrema, and the spin–orbit shift", "in choosing the cells, any more or less N than a stoichiometric face has was priced at whichever end of the semiconductor's range of chemical potentials favours it least", "the search could add or remove outer atoms, so the element that meets the contact needn't be the one that usually ends this face"], "caution": "Some of these results are doubtful; see the notes after them.", "electron_barrier_eV": 1.07, "hole_barrier_eV": 2.09, "hse06_band_gap_eV": 3.15, "interface_energy_J_per_m2": 0.5, "interface_energy_with_no_reservoir_J_per_m2": 1.63, "values_are": "means over the cells", "cells_without_a_result": 0, "barrier_standard_error_eV": 0.29, "barrier_standard_error_is": "from these cells' scatter", "chemical_potentials_against_the_elements_eV": {"Ga": -0.65, "N": -0.65, "Nb": -0.59, "Ir": -0.59}, "cells": [{"contact_face": "(100)", "contact_strains_percent": [2.9, -3.5], "area_angstrom2": 44.0, "formula": "Ga41Ir16N46Nb21", "electron_barrier_eV": 0.77, "hole_barrier_eV": 2.38, "interface_energy_J_per_m2": 0.44, "rough_electron_barrier_at_the_opposite_face_eV": 0.77, "k_mesh": [6, 4, 1], "largest_force_eV_per_angstrom": 0.032, "relaxation_settled": true, "thickest_mixed_layer_angstrom": 0.1, "contact_atoms": 37, "contact_atoms_over_3.6_angstrom_from_the_semiconductors": 19, "structure_from_the_learned_potential": {"lattice_angstrom": [[0.0, 5.523, 0.0], [-7.971, -2.761, 0.0], [1.454, 0.87, 36.213]], "species": ["Nb", "Nb", "Nb", "Nb", "Ir", "Ir", "Ir", "Ir", "Nb", "Nb", "Nb", "N", "Ga", "Nb", "N", "N", "N", "N", "N", "Ga", "Ga", "Ga", "Ga", "Ga", "N", "N", "N", "N", "N", "Ga", "Ga", "Ga", "Ga", "Ga", "N", "N", "N", "N", "N", "Ga", "Ga", "Ga", "Ga", "Ga", "N", "N", "N", "N", "N", "Ga", "Ga", "Ga", "Ga", "Ga", "N", "N", "N", "N", "N", "Ga", "Ga", "Ga", "Ga", "Ga", "N", "N", "N", "N", "N", "Ga", "Ga", "Ga", "Ga", "Ga", "N", "N", "N", "N", "N", "Ga", "Ga", "Ga", "Ga", "Ga", "N", "N", "N", "N", "N", "Ga", "Ga", "Ga", "Ga", "Ga", "N", "N", "N", "N", "N", "Nb", "Nb", "Nb", "Nb", "Nb", "Ir", "Ir", "Ir", "Ir", "Nb", "Nb", "Nb", "Nb", "Ir", "Ir", "Ir", "Ir", "Nb", "Nb", "Nb", "Nb", "Ir", "Ir", "Ir", "Ir"], "cartesian_positions_angstrom": [[-4.133, -0.014, -16.055], [-4.08, 2.757, -16.046], [-0.041, 5.516, -15.936], [-0.016, 2.789, -15.787], [-2.124, 1.37, -14.753], [-2.211, 4.158, -14.662], [-5.846, 1.34, -14.485], [-6.034, -1.452, -14.454], [-7.902, 2.686, -12.918], [-4.339, 2.826, -12.86], [-3.536, 0.094, -12.821], [-1.628, 0.874, -12.799], [-6.751, 0.022, -12.595], [-1.489, 2.817, -12.556], [-4.764, 2.76, -10.807], [-7.931, 2.757, -10.767], [-3.216, -0.0, -10.714], [-6.369, -0.013, -10.655], [-1.592, 2.78, -10.546], [-6.354, 1.836, -10.078], [-4.783, -0.939, -10.055], [-1.586, 4.668, -10.039], [-3.209, 1.826, -10.027], [-7.938, -0.95, -10.002], [-6.368, 1.845, -8.13], [-4.778, -0.932, -8.118], [-1.587, 4.624, -8.108], [-3.203, 1.84, -8.104], [-7.962, -0.93, -8.083], [-1.595, 2.768, -7.469], [-6.366, 0.005, -7.457], [-3.191, -0.001, -7.449], [-4.788, 2.762, -7.444], [-7.958, 2.757, -7.44], [-6.373, 0.003, -5.517], [-3.188, -0.0, -5.512], [-4.783, 2.762, -5.509], [0.004, -0.003, -5.506], [-1.595, 2.763, -5.523], [0.001, 1.844, -4.866], [-4.782, -0.919, -4.86], [-6.374, 1.84, -4.857], [-1.593, 4.601, -4.862], [-3.185, 1.842, -4.863], [0.0, 1.841, -2.917], [-4.783, -0.92, -2.917], [-6.377, 1.841, -2.917], [-1.594, 4.602, -2.917], [-3.188, 1.841, -2.917], [-6.377, 0.0, -2.277], [-3.188, 0.0, -2.277], [-4.783, 2.761, -2.277], [0.0, 0.0, -2.277], [-1.594, 2.761, -2.277], [-6.377, 0.0, -0.32], [-3.188, 0.0, -0.32], [-4.783, 2.761, -0.32], [0.0, 0.0, -0.32], [-1.594, 2.761, -0.32], [0.0, 1.841, 0.32], [-4.783, -0.92, 0.32], [-6.377, 1.841, 0.32], [-1.594, 4.602, 0.32], [-3.188, 1.841, 0.32], [0.0, 1.841, 2.277], [-4.783, -0.92, 2.277], [-6.377, 1.841, 2.277], [-1.594, 4.602, 2.277], [-3.188, 1.841, 2.277], [-6.377, 0.0, 2.917], [-3.188, 0.0, 2.917], [-4.783, 2.761, 2.917], [0.0, 0.0, 2.917], [-1.594, 2.761, 2.917], [-6.376, -0.001, 4.881], [-3.193, 0.0, 4.88], [-4.785, 2.76, 4.882], [0.003, -0.002, 4.883], [-1.598, 2.761, 4.88], [-0.001, 1.843, 5.49], [-4.783, -0.924, 5.501], [-6.373, 1.837, 5.506], [-1.597, 4.605, 5.491], [-3.193, 1.84, 5.501], [-0.007, 1.848, 7.457], [-1.596, 4.607, 7.458], [-3.201, 1.836, 7.47], [-4.784, -0.922, 7.473], [-6.37, 1.828, 7.481], [-1.613, 2.767, 8.055], [-7.962, -2.754, 8.053], [-3.186, -0.007, 8.08], [-6.382, -0.023, 8.086], [-4.787, 2.769, 8.114], [-7.96, -2.724, 9.998], [-4.748, 2.794, 10.058], [-1.648, 2.806, 10.017], [-3.168, -0.014, 10.071], [-6.395, -0.107, 10.084], [-0.034, 3.595, 10.884], [-4.808, 0.827, 10.891], [-1.503, 0.852, 10.938], [-3.28, 3.6, 11.175], [-6.384, -1.978, 11.361], [-0.698, 5.002, 13.026], [-0.608, 2.236, 13.029], [-4.547, 2.248, 13.112], [-4.574, -0.516, 13.105], [-6.598, 0.882, 14.241], [-2.603, 0.866, 14.426], [-2.579, 3.624, 14.449], [-6.603, -1.889, 14.351], [-4.629, -0.502, 15.911], [-0.581, 2.261, 15.875], [-4.625, 2.238, 15.921], [-0.567, 5.004, 15.878], [-6.598, 0.872, 17.341], [-2.61, 3.634, 17.324], [-6.595, -1.889, 17.324], [-2.584, 0.871, 17.312], [-4.66, -0.507, 18.812], [-0.572, 2.262, 18.754], [-4.659, 2.24, 18.812], [-0.555, 5.008, 18.772]]}, "structure_relaxed_in_r2scan": {"lattice_angstrom": [[0.0, 5.523, 0.0], [-7.971, -2.761, 0.0], [1.427, 0.878, 36.11]], "species": ["Nb", "Nb", "Nb", "Nb", "Ir", "Ir", "Ir", "Ir", "Nb", "Nb", "Nb", "N", "Ga", "Nb", "N", "N", "N", "N", "N", "Ga", "Ga", "Ga", "Ga", "Ga", "N", "N", "N", "N", "N", "Ga", "Ga", "Ga", "Ga", "Ga", "N", "N", "N", "N", "N", "Ga", "Ga", "Ga", "Ga", "Ga", "N", "N", "N", "N", "N", "Ga", "Ga", "Ga", "Ga", "Ga", "N", "N", "N", "N", "N", "Ga", "Ga", "Ga", "Ga", "Ga", "N", "N", "N", "N", "N", "Ga", "Ga", "Ga", "Ga", "Ga", "N", "N", "N", "N", "N", "Ga", "Ga", "Ga", "Ga", "Ga", "N", "N", "N", "N", "N", "Ga", "Ga", "Ga", "Ga", "Ga", "N", "N", "N", "N", "N", "Nb", "Nb", "Nb", "Nb", "Nb", "Ir", "Ir", "Ir", "Ir", "Nb", "Nb", "Nb", "Nb", "Ir", "Ir", "Ir", "Ir", "Nb", "Nb", "Nb", "Nb", "Ir", "Ir", "Ir", "Ir"], "cartesian_positions_angstrom": [[-4.035, 0.016, -16.083], [-4.013, 2.784, -16.065], [0.038, 5.524, -15.99], [0.065, 2.799, -15.722], [-2.019, 1.33, -14.704], [-2.121, 4.149, -14.671], [-5.761, 1.373, -14.469], [-5.975, -1.413, -14.399], [-7.927, 2.721, -13.006], [-4.355, 2.837, -12.854], [-3.514, 0.082, -12.867], [-1.652, 0.887, -12.702], [-6.762, 0.113, -12.584], [-1.537, 2.833, -12.56], [-4.771, 2.754, -10.791], [-7.937, 2.749, -10.762], [-3.235, -0.01, -10.709], [-6.37, -0.009, -10.641], [-1.588, 2.787, -10.523], [-6.371, 1.836, -10.081], [-4.79, -0.944, -10.06], [-1.589, 4.668, -10.044], [-3.212, 1.823, -10.047], [-7.94, -0.957, -10.025], [-6.373, 1.846, -8.112], [-4.784, -0.934, -8.101], [-1.594, 4.625, -8.089], [-3.205, 1.836, -8.09], [-7.967, -0.932, -8.078], [-1.599, 2.765, -7.482], [-6.372, 0.002, -7.468], [-3.196, -0.002, -7.454], [-4.789, 2.758, -7.45], [-7.964, 2.757, -7.445], [-6.376, 0.002, -5.511], [-3.192, -0.001, -5.503], [-4.785, 2.761, -5.5], [0.001, -0.003, -5.498], [-1.596, 2.762, -5.518], [-0.002, 1.843, -4.874], [-4.785, -0.92, -4.868], [-6.377, 1.839, -4.865], [-1.596, 4.599, -4.871], [-3.187, 1.842, -4.871], [0.0, 1.841, -2.917], [-4.783, -0.92, -2.917], [-6.377, 1.841, -2.917], [-1.594, 4.602, -2.917], [-3.188, 1.841, -2.917], [-6.377, 0.0, -2.277], [-3.188, 0.0, -2.277], [-4.783, 2.761, -2.277], [0.0, 0.0, -2.277], [-1.594, 2.761, -2.277], [-6.377, 0.0, -0.32], [-3.188, 0.0, -0.32], [-4.783, 2.761, -0.32], [0.0, 0.0, -0.32], [-1.594, 2.761, -0.32], [0.0, 1.841, 0.32], [-4.783, -0.92, 0.32], [-6.377, 1.841, 0.32], [-1.594, 4.602, 0.32], [-3.188, 1.841, 0.32], [0.0, 1.841, 2.277], [-4.783, -0.92, 2.277], [-6.377, 1.841, 2.277], [-1.594, 4.602, 2.277], [-3.188, 1.841, 2.277], [-6.377, 0.0, 2.917], [-3.188, 0.0, 2.917], [-4.783, 2.761, 2.917], [0.0, 0.0, 2.917], [-1.594, 2.761, 2.917], [-6.376, 0.001, 4.87], [-3.193, 0.0, 4.868], [-4.787, 2.762, 4.871], [0.003, -0.002, 4.872], [-1.599, 2.76, 4.868], [-0.0, 1.844, 5.5], [-4.786, -0.921, 5.511], [-6.374, 1.837, 5.518], [-1.597, 4.603, 5.498], [-3.196, 1.84, 5.508], [-0.005, 1.847, 7.449], [-1.597, 4.605, 7.447], [-3.203, 1.839, 7.459], [-4.785, -0.917, 7.467], [-6.37, 1.831, 7.478], [-1.612, 2.763, 8.072], [-7.967, -2.755, 8.07], [-3.182, -0.002, 8.093], [-6.385, -0.02, 8.114], [-4.785, 2.776, 8.128], [-7.97, -2.751, 10.0], [-4.757, 2.803, 10.069], [-1.643, 2.753, 10.01], [-3.175, -0.019, 10.055], [-6.401, -0.12, 10.088], [-0.034, 3.574, 10.927], [-4.812, 0.804, 10.905], [-1.49, 0.813, 10.989], [-3.249, 3.587, 11.169], [-6.377, -2.036, 11.374], [-0.646, 5.035, 13.068], [-0.618, 2.266, 13.052], [-4.474, 2.269, 13.118], [-4.538, -0.494, 13.081], [-6.571, 0.894, 14.216], [-2.548, 0.9, 14.507], [-2.577, 3.669, 14.483], [-6.545, -1.882, 14.276], [-4.597, -0.482, 15.884], [-0.522, 2.286, 15.862], [-4.614, 2.255, 15.901], [-0.534, 5.02, 15.866], [-6.549, 0.886, 17.311], [-2.559, 3.635, 17.279], [-6.58, -1.875, 17.204], [-2.565, 0.876, 17.288], [-4.616, -0.489, 18.738], [-0.534, 2.274, 18.708], [-4.616, 2.263, 18.738], [-0.505, 5.015, 18.688]]}}, {"contact_face": "(001)", "contact_strains_percent": [-2.5, -3.5], "area_angstrom2": 61.6, "formula": "Ga57Ir24N64Nb31", "electron_barrier_eV": 1.36, "hole_barrier_eV": 1.79, "interface_energy_J_per_m2": 0.56, "rough_electron_barrier_at_the_opposite_face_eV": 0.44, "k_mesh": [6, 2, 1], "largest_force_eV_per_angstrom": 0.088, "relaxation_settled": true, "thickest_mixed_layer_angstrom": 0.7, "contact_atoms": 55, "contact_atoms_over_3.6_angstrom_from_the_semiconductors": 24, "structure_from_the_learned_potential": {"lattice_angstrom": [[0.0, 5.523, 0.0], [-11.159, -2.761, 0.0], [-2.675, 1.315, 35.893]], "species": ["Ir", "Ir", "Ir", "Ir", "Ir", "Ir", "Ir", "Ir", "Ga", "Nb", "Nb", "Nb", "Nb", "Nb", "N", "Nb", "Nb", "N", "N", "N", "N", "N", "N", "N", "Ga", "Ga", "Ga", "Ga", "Ga", "Ga", "Ga", "N", "N", "N", "N", "N", "N", "N", "Ga", "Ga", "Ga", "Ga", "Ga", "Ga", "Ga", "N", "N", "N", "N", "N", "N", "N", "Ga", "Ga", "Ga", "Ga", "Ga", "Ga", "Ga", "N", "N", "N", "N", "N", "N", "N", "Ga", "Ga", "Ga", "Ga", "Ga", "Ga", "Ga", "N", "N", "N", "N", "N", "N", "N", "Ga", "Ga", "Ga", "Ga", "Ga", "Ga", "Ga", "N", "N", "N", "N", "N", "N", "N", "Ga", "Ga", "Ga", "Ga", "Ga", "Ga", "Ga", "N", "N", "N", "N", "N", "N", "N", "Ga", "Ga", "Ga", "Ga", "Ga", "Ga", "Ga", "N", "N", "Ga", "N", "N", "N", "Ga", "N", "N", "Ga", "Ga", "Ga", "Ga", "Ga", "N", "N", "N", "N", "N", "N", "N", "Nb", "Nb", "Nb", "Nb", "Nb", "Nb", "Nb", "Nb", "Ir", "Ir", "Ir", "Ir", "Ir", "Ir", "Ir", "Ir", "Nb", "Nb", "Nb", "Nb", "Nb", "Nb", "Nb", "Nb", "Ir", "Ir", "Ir", "Ir", "Ir", "Ir", "Ir", "Ir", "Nb", "Nb", "Nb", "Nb", "Nb", "Nb", "Nb", "Nb"], "cartesian_positions_angstrom": [[-0.568, 1.475, -14.87], [-6.198, 1.522, -14.908], [-6.194, -1.342, -14.884], [-3.307, 1.56, -14.874], [-3.303, 4.226, -14.861], [-8.897, 1.417, -14.726], [-8.896, -1.334, -14.723], [-0.572, 4.24, -14.721], [-4.754, 0.111, -13.465], [-10.486, 2.708, -12.846], [-1.927, 2.991, -12.848], [-4.814, 2.827, -12.844], [-10.085, -0.017, -12.8], [-7.626, 2.817, -12.779], [-0.626, 1.474, -12.763], [-7.168, 0.072, -12.705], [-2.319, 0.214, -12.615], [-4.788, 2.784, -10.747], [-9.574, -0.042, -10.732], [-6.454, -0.002, -10.703], [-3.106, 0.04, -10.698], [-7.971, 2.744, -10.7], [-11.097, 2.712, -10.69], [-1.613, 2.811, -10.663], [-4.781, -0.873, -10.134], [-0.042, 1.801, -10.059], [-6.366, 1.835, -10.059], [-3.187, 1.889, -10.045], [-9.541, 1.786, -10.028], [-8.012, -0.962, -10.002], [-1.528, 4.592, -9.979], [-4.778, -0.905, -8.167], [-6.367, 1.846, -8.123], [-3.195, 1.854, -8.111], [-0.002, 1.835, -8.108], [-9.552, 1.823, -8.093], [-7.978, -0.931, -8.085], [-1.583, 4.612, -8.064], [-6.367, 0.001, -7.472], [-4.782, 2.784, -7.471], [-3.196, 0.01, -7.465], [-1.593, 2.759, -7.446], [-7.962, 2.748, -7.444], [-11.142, 2.764, -7.438], [-9.574, -0.01, -7.438], [-9.565, -0.003, -5.503], [-6.373, 0.0, -5.526], [-7.967, 2.758, -5.508], [-3.192, 0.003, -5.52], [-4.783, 2.769, -5.526], [0.006, -0.0, -5.502], [-1.594, 2.759, -5.508], [-0.0, 1.84, -4.856], [-7.965, -0.92, -4.864], [-9.561, 1.839, -4.857], [-4.782, -0.917, -4.864], [-6.37, 1.84, -4.865], [-1.596, 4.604, -4.865], [-3.191, 1.843, -4.866], [0.0, 1.841, -2.917], [-7.971, -0.92, -2.917], [-9.565, 1.841, -2.917], [-4.783, -0.92, -2.917], [-6.377, 1.841, -2.917], [-1.594, 4.602, -2.917], [-3.188, 1.841, -2.917], [-9.565, 0.0, -2.277], [-6.377, 0.0, -2.277], [-7.971, 2.761, -2.277], [-3.188, 0.0, -2.277], [-4.783, 2.761, -2.277], [0.0, 0.0, -2.277], [-1.594, 2.761, -2.277], [-9.565, 0.0, -0.32], [-6.377, 0.0, -0.32], [-7.971, 2.761, -0.32], [-3.188, 0.0, -0.32], [-4.783, 2.761, -0.32], [0.0, 0.0, -0.32], [-1.594, 2.761, -0.32], [0.0, 1.841, 0.32], [-7.971, -0.92, 0.32], [-9.565, 1.841, 0.32], [-4.783, -0.92, 0.32], [-6.377, 1.841, 0.32], [-1.594, 4.602, 0.32], [-3.188, 1.841, 0.32], [0.0, 1.841, 2.277], [-7.971, -0.92, 2.277], [-9.565, 1.841, 2.277], [-4.783, -0.92, 2.277], [-6.377, 1.841, 2.277], [-1.594, 4.602, 2.277], [-3.188, 1.841, 2.277], [-9.565, 0.0, 2.917], [-6.377, 0.0, 2.917], [-7.971, 2.761, 2.917], [-3.188, 0.0, 2.917], [-4.783, 2.761, 2.917], [0.0, 0.0, 2.917], [-1.594, 2.761, 2.917], [-9.559, -0.008, 4.879], [-6.377, 0.005, 4.881], [-7.985, 2.758, 4.88], [-3.184, 0.003, 4.881], [-4.787, 2.754, 4.906], [-0.013, 0.008, 4.883], [-1.583, 2.756, 4.876], [0.008, 1.847, 5.529], [-7.965, -0.926, 5.5], [-9.589, 1.833, 5.491], [-4.779, -0.905, 5.474], [-6.407, 1.84, 5.5], [-1.595, 4.586, 5.506], [-3.158, 1.842, 5.498], [-9.628, 1.824, 7.441], [-7.922, -0.928, 7.458], [-4.785, 2.756, 7.883], [-1.618, 4.579, 7.455], [-3.159, 1.854, 7.488], [-4.774, -0.915, 7.457], [-1.536, 2.78, 8.292], [-6.433, 1.856, 7.522], [-11.124, -0.902, 7.506], [-8.096, 2.778, 8.119], [-9.49, 0.009, 8.104], [-0.055, 5.529, 8.091], [-6.349, -0.003, 8.136], [-3.175, 0.001, 8.102], [-8.73, 2.814, 10.018], [-8.974, 0.051, 10.037], [-3.229, 0.014, 10.039], [-0.373, 0.025, 10.026], [-6.1, 0.024, 10.076], [-3.229, 2.78, 10.87], [-6.058, 2.796, 10.785], [-7.534, 1.38, 11.03], [-10.188, -1.37, 11.064], [-7.532, -1.303, 11.04], [-4.634, 4.238, 11.054], [-4.644, 1.328, 11.048], [-1.746, 4.192, 11.01], [-1.761, 1.347, 11.01], [-10.178, 1.466, 11.091], [-3.236, 0.023, 13.027], [-0.441, 2.787, 13.047], [-8.846, 2.8, 13.08], [-6.055, 2.794, 13.089], [-8.782, 0.031, 13.111], [-6.007, 0.032, 13.085], [-3.235, 2.786, 13.085], [-0.472, 0.03, 13.116], [-1.86, 4.154, 15.066], [-4.622, 4.162, 15.075], [-7.397, -1.355, 15.104], [-10.227, -1.348, 15.096], [-1.866, 1.412, 15.065], [-4.625, 1.421, 15.066], [-7.398, 1.421, 15.087], [-10.222, 1.405, 15.084], [-0.47, 2.78, 17.062], [-3.22, 2.783, 17.071], [-6.017, 2.789, 17.087], [-8.819, 2.78, 17.063], [-0.463, 0.012, 17.057], [-3.218, 0.028, 17.067], [-6.023, 0.043, 17.066], [-8.826, 0.034, 17.065], [-1.838, 4.154, 19.113], [-4.598, 4.185, 19.03], [-7.424, -1.338, 19.004], [-10.25, -1.366, 19.021], [-1.83, 1.39, 19.12], [-4.592, 1.418, 19.05], [-7.427, 1.419, 19.074], [-10.247, 1.391, 19.05]]}, "structure_relaxed_in_r2scan": {"lattice_angstrom": [[0.0, 5.523, 0.0], [-11.159, -2.761, 0.0], [-2.639, 1.321, 35.87]], "species": ["Ir", "Ir", "Ir", "Ir", "Ir", "Ir", "Ir", "Ir", "Ga", "Nb", "Nb", "Nb", "Nb", "Nb", "N", "Nb", "Nb", "N", "N", "N", "N", "N", "N", "N", "Ga", "Ga", "Ga", "Ga", "Ga", "Ga", "Ga", "N", "N", "N", "N", "N", "N", "N", "Ga", "Ga", "Ga", "Ga", "Ga", "Ga", "Ga", "N", "N", "N", "N", "N", "N", "N", "Ga", "Ga", "Ga", "Ga", "Ga", "Ga", "Ga", "N", "N", "N", "N", "N", "N", "N", "Ga", "Ga", "Ga", "Ga", "Ga", "Ga", "Ga", "N", "N", "N", "N", "N", "N", "N", "Ga", "Ga", "Ga", "Ga", "Ga", "Ga", "Ga", "N", "N", "N", "N", "N", "N", "N", "Ga", "Ga", "Ga", "Ga", "Ga", "Ga", "Ga", "N", "N", "N", "N", "N", "N", "N", "Ga", "Ga", "Ga", "Ga", "Ga", "Ga", "Ga", "N", "N", "Ga", "N", "N", "N", "Ga", "N", "N", "Ga", "Ga", "Ga", "Ga", "Ga", "N", "N", "N", "N", "N", "N", "N", "Nb", "Nb", "Nb", "Nb", "Nb", "Nb", "Nb", "Nb", "Ir", "Ir", "Ir", "Ir", "Ir", "Ir", "Ir", "Ir", "Nb", "Nb", "Nb", "Nb", "Nb", "Nb", "Nb", "Nb", "Ir", "Ir", "Ir", "Ir", "Ir", "Ir", "Ir", "Ir", "Nb", "Nb", "Nb", "Nb", "Nb", "Nb", "Nb", "Nb"], "cartesian_positions_angstrom": [[-0.622, 1.459, -14.845], [-6.227, 1.48, -14.885], [-6.23, -1.321, -14.843], [-3.391, 1.521, -14.857], [-3.37, 4.239, -14.842], [-8.948, 1.431, -14.654], [-8.947, -1.314, -14.654], [-0.611, 4.233, -14.686], [-4.819, 0.068, -13.364], [-10.532, 2.742, -12.808], [-2.022, 2.968, -12.874], [-4.842, 2.787, -12.87], [-10.211, -0.015, -12.823], [-7.563, 2.829, -12.864], [-0.716, 1.452, -12.741], [-7.251, 0.1, -12.638], [-2.378, 0.214, -12.614], [-4.795, 2.795, -10.745], [-9.57, -0.028, -10.774], [-6.47, -0.005, -10.67], [-3.116, 0.035, -10.679], [-7.982, 2.748, -10.745], [-11.086, 2.715, -10.658], [-1.619, 2.816, -10.654], [-4.789, -0.873, -10.127], [-0.046, 1.811, -10.061], [-6.377, 1.851, -10.08], [-3.2, 1.896, -10.057], [-9.53, 1.788, -10.03], [-8.026, -0.979, -10.006], [-1.534, 4.594, -9.986], [-4.781, -0.909, -8.146], [-6.374, 1.846, -8.118], [-3.198, 1.852, -8.101], [-0.001, 1.84, -8.103], [-9.548, 1.822, -8.084], [-7.987, -0.936, -8.079], [-1.584, 4.613, -8.055], [-6.372, 0.001, -7.481], [-4.786, 2.779, -7.473], [-3.198, 0.01, -7.467], [-1.598, 2.76, -7.453], [-7.962, 2.746, -7.442], [-11.143, 2.763, -7.446], [-9.574, -0.011, -7.437], [-9.566, -0.003, -5.497], [-6.376, 0.0, -5.524], [-7.967, 2.758, -5.501], [-3.193, 0.002, -5.513], [-4.784, 2.767, -5.518], [0.007, 0.0, -5.501], [-1.594, 2.759, -5.505], [-0.002, 1.84, -4.86], [-7.966, -0.921, -4.866], [-9.563, 1.839, -4.86], [-4.784, -0.918, -4.868], [-6.371, 1.839, -4.867], [-1.596, 4.604, -4.87], [-3.192, 1.842, -4.869], [0.0, 1.841, -2.917], [-7.971, -0.92, -2.917], [-9.565, 1.841, -2.917], [-4.783, -0.92, -2.917], [-6.377, 1.841, -2.917], [-1.594, 4.602, -2.917], [-3.188, 1.841, -2.917], [-9.565, 0.0, -2.277], [-6.377, 0.0, -2.277], [-7.971, 2.761, -2.277], [-3.188, 0.0, -2.277], [-4.783, 2.761, -2.277], [0.0, 0.0, -2.277], [-1.594, 2.761, -2.277], [-9.565, 0.0, -0.32], [-6.377, 0.0, -0.32], [-7.971, 2.761, -0.32], [-3.188, 0.0, -0.32], [-4.783, 2.761, -0.32], [0.0, 0.0, -0.32], [-1.594, 2.761, -0.32], [0.0, 1.841, 0.32], [-7.971, -0.92, 0.32], [-9.565, 1.841, 0.32], [-4.783, -0.92, 0.32], [-6.377, 1.841, 0.32], [-1.594, 4.602, 0.32], [-3.188, 1.841, 0.32], [0.0, 1.841, 2.277], [-7.971, -0.92, 2.277], [-9.565, 1.841, 2.277], [-4.783, -0.92, 2.277], [-6.377, 1.841, 2.277], [-1.594, 4.602, 2.277], [-3.188, 1.841, 2.277], [-9.565, 0.0, 2.917], [-6.377, 0.0, 2.917], [-7.971, 2.761, 2.917], [-3.188, 0.0, 2.917], [-4.783, 2.761, 2.917], [0.0, 0.0, 2.917], [-1.594, 2.761, 2.917], [-9.562, -0.006, 4.864], [-6.372, 0.01, 4.868], [-7.974, 2.758, 4.868], [-3.188, 0.004, 4.866], [-4.785, 2.756, 4.869], [-0.008, 0.006, 4.864], [-1.585, 2.756, 4.86], [0.002, 1.846, 5.526], [-7.959, -0.921, 5.493], [-9.582, 1.837, 5.487], [-4.779, -0.926, 5.5], [-6.378, 1.85, 5.533], [-1.599, 4.589, 5.504], [-3.178, 1.852, 5.522], [-9.619, 1.826, 7.429], [-7.932, -0.927, 7.442], [-4.759, 2.76, 8.198], [-1.607, 4.581, 7.442], [-3.16, 1.862, 7.463], [-4.778, -0.926, 7.441], [-1.555, 2.764, 8.251], [-6.413, 1.862, 7.509], [-11.119, -0.913, 7.487], [-8.062, 2.765, 8.075], [-9.503, 0.004, 8.08], [-0.048, 5.522, 8.076], [-6.342, 0.003, 8.086], [-3.186, 0.01, 8.052], [-8.644, 2.805, 9.982], [-9.061, 0.045, 10.014], [-3.231, 0.013, 9.98], [-0.345, 0.021, 10.02], [-6.159, 0.015, 10.063], [-3.222, 2.775, 10.994], [-6.08, 2.789, 11.004], [-7.565, 1.369, 11.038], [-10.202, -1.365, 11.069], [-7.56, -1.315, 11.041], [-4.644, 4.222, 11.002], [-4.658, 1.343, 10.992], [-1.75, 4.202, 11.022], [-1.764, 1.333, 11.024], [-10.19, 1.448, 11.097], [-3.249, 0.018, 13.011], [-0.441, 2.785, 13.028], [-8.87, 2.797, 13.086], [-6.063, 2.785, 13.135], [-8.791, 0.025, 13.104], [-6.003, 0.021, 13.108], [-3.239, 2.78, 13.107], [-0.499, 0.029, 13.121], [-1.884, 4.154, 15.054], [-4.614, 4.165, 15.067], [-7.401, -1.367, 15.096], [-10.259, -1.348, 15.084], [-1.889, 1.41, 15.058], [-4.619, 1.416, 15.058], [-7.406, 1.407, 15.061], [-10.256, 1.405, 15.074], [-0.482, 2.784, 17.07], [-3.242, 2.786, 17.081], [-6.029, 2.785, 17.08], [-8.83, 2.78, 17.046], [-0.47, 0.019, 17.063], [-3.23, 0.026, 17.102], [-6.043, 0.037, 17.061], [-8.841, 0.03, 17.053], [-1.858, 4.165, 19.145], [-4.618, 4.179, 19.046], [-7.451, -1.342, 19.002], [-10.255, -1.36, 19.051], [-1.815, 1.396, 19.125], [-4.584, 1.409, 19.064], [-7.45, 1.408, 19.064], [-10.283, 1.398, 19.049]]}}], "notes_on_the_results": {"notes": ["in cell 2 one or more of the contact's atoms have at least four N neighbours, as in their nitride, which the mixed layer's thickness can miss; the barrier is that of this reacted interface", "in cells 1 and 2 the two interfaces together hold much more N than the semiconductor's formula gives, as the search could add and remove atoms; a real contact with less N to draw on could have another barrier", "the search could add or remove atoms at the chemical potentials given, as if from a reservoir, and the interface energy includes what that gained; had the two crystals been their only source, with pure elements left over, the same cells would give 1.63 J/m², or less if those elements reacted in turn"]}, "run_times": ["structure search with the learned potential PET-MAD, 5 runs (73 to 176 atoms): 449 to 1,114 s each on 16 vCPUs (AMD EPYC).", "r²SCAN relaxation in our DFT code, 2 runs (124 to 176 atoms): 309 to 839 s each on 16 vCPUs (AMD EPYC).", "r²SCAN single point in our DFT code (124 atoms): 583 s on 16 vCPUs (AMD EPYC).", "r²SCAN single point in our DFT code (176 atoms): 186 s on 16 vCPUs (AMD EPYC)."]}